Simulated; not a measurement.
{"formula": "Co(C10H8N2)(C2O4)", "space_group": "C2", "property": "magnetic ground state among collinear orders", "method": {"name": "r²SCAN+rVV10", "program": "dft", "known_error": "On insulators without a U in our tests, it told rightly whether a magnet has a net moment or is an antiferromagnet in 124 of 135, missed measured ordered moments by 0.4 μB on average, and gave an order to 9 of 22 that really have none. Its competing phases and elements may have used one too. Put on one zero, their energies agreed within 0.13 meV per atom in nine of ten, but about one magnetic run in fifty ended in another state."}, "notes": ["The moments are spins alone, and a site's is that within a sphere whose radius is about 0.4 of its atom's shortest bond.", "A label such as O1 counts that element's sites, in the structure's order.", "Without a U, the gap in r²SCAN+rVV10 of a compound with moments on an open d shell can be several times too narrow."], "caution": "Some of these results are doubtful; see the notes after them.", "values": {"magnetic_order": "antiferromagnetic", "kind_of_order_is_decided_in_this_method": true, "net_moment_μB_per_formula_unit": 0.0, "site_moments_μB": {"N": [0.04, -0.04], "Co": [2.59, -2.59], "O1": [0.04, -0.04], "O2": [0.04, -0.04]}, "list_of_orders_from_another_structure_or_filling": [{"order": "the ground state's order (spins opposed in none of the Co–Co pairs at 5.38 Å and half at 8.29 Å)", "energy_meV_per_magnetic_atom": -14.4}, {"order": "parallel spins", "energy_meV_per_magnetic_atom": 0}, {"order": "spins opposed in all of the Co–Co pairs at 5.38 Å and half at 8.29 Å", "energy_meV_per_magnetic_atom": 35}, {"order": "spins opposed in none of the Co–Co pairs at 5.38 Å and all at 8.29 Å", "energy_meV_per_magnetic_atom": 253}]}, "structure": {"cell": {"a": 15.517, "b": 5.387, "c": 10.79, "beta": 133.45}, "sites": [["N", "4c", 0.1863, 0, 0.187], ["H", "4c", 0.0835, 0.601, 0.7768], ["H", "4c", 0.0866, 0.4012, 0.3928], ["H", "4c", 0.1934, 0.9078, 0.3791], ["H", "4c", 0.1966, 0.093, 0.0122], ["Co", "2a", 0, 0.9991, 0], ["C", "4c", 0.001, 0.499, 0.0728], ["C", "4c", 0.0653, 0.5009, 0.5652], ["C", "4c", 0.1287, 0.554, 0.7361], ["C", "4c", 0.1305, 0.4478, 0.5225], ["C", "4c", 0.2468, 0.9497, 0.3509], ["C", "4c", 0.2485, 0.0512, 0.1456], ["O", "4c", 0.0021, 0.2917, 0.127], ["O", "4c", 0.0023, 0.7065, 0.1271]], "relaxed_in": "r²SCAN+rVV10", "starting_structure": "a measured one from the Crystallography Open Database"}, "ground_state": {"method": "r²SCAN+rVV10", "program": "dft", "energy_above_hull_meV_per_atom": 207}, "notes_on_the_results": {"notes": ["By their coarse meshes of k-points, the list's energies can be several meV off.", "The runs in the list of orders had another structure, spin state or filling of the orbitals than the ground state, so their energies don't measure the coupling of its spins.", "The crystal's structure is within 0.1 Å of space group I222.", "The crystal's relaxation began in space group Imm2 with 27 atoms in the primitive cell, and didn't keep that symmetry.", "Spins are parallel out to 8.21 Å, and opposed in all of the Co–Co pairs at 8.29 Å and in none at 10.77 Å. The spins form alternating (001) layers, 7.8 Å apart.", "This is the lowest state found from five collinear starts. The list's distances and energies, per Co, are from rougher runs with fewer k-points, on the structure to which parallel spins first relaxed. With the two compared states relaxed and with the full k-points, this state lies 0.8 meV per Co below parallel spins. The list leaves out the state without moments, which lies at +988. In the list, the state at +253 is a metal.", "Parallel spins gain 60 meV per Co by a distortion that changes the crystal's symmetry, to which an opposed order led, and the comparison allows for that."]}}